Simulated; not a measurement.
{"formula": "NaTiO(PO4)", "space_group": "P2_1/c", "property": "effective masses", "method": {"name": "r²SCAN without spin–orbit coupling or phonons, as the bare bands' conductivity masses, averaged over each edge's carriers at 300 K", "program": "The DFT code and BoltzTraP2 26.3.1"}, "notes": ["A carrier's mass is the harmonic mean over directions.", "The distance to the next band is the least at one k-point, among the states within 0.1 eV of the edge.", "Coordinates of k are in the reciprocal axes of the conventional cell.", "The remaining notes are on the crystal's structure and ground state.", "In a wide-gap oxide of Ti, V, Nb, Ta, Mo or W, the gap in r²SCAN is typically 0 to 15% below the measured edge of absorption, by our tests."], "caution": "Some of these results are doubtful; see the notes after them.", "values": {"electron_mass_mₑ": 4.5, "electron_masses_by_direction_mₑ": {"along b": 3.4, "at 7° from [10−1]": 4.2, "at 12° from [101]": 8.0}, "electron_density_of_states_mass_mₑ": 9.4, "effective_density_of_conduction_states_at_300_K_per_cm3": 7.2e+20, "conduction_bottom_at": "zone-boundary point k = (0.5, 0.5, 0)", "distance_to_the_next_conduction_band_eV": 0.0, "hole_mass_mₑ": 4.7, "hole_masses_by_direction_mₑ": {"at 15° from c": 3.1, "at 15° from the normal to the bc plane": 5.4, "along b": 7.8}, "hole_density_of_states_mass_mₑ": 11, "effective_density_of_valence_states_at_300_K_per_cm3": 9e+20, "valence_top_at": "near k = (0.36, 0.17, −0.09)", "distance_to_the_next_valence_band_eV": 0.0}, "structure": {"cell": {"a": 6.609, "b": 8.505, "c": 7.084, "beta": 115.03}, "sites": [["Na", "4e", 0.249, 0.0799, 0.231], ["Ti", "4e", 0.2518, 0.7433, 0.9851], ["P", "4e", 0.2496, 0.0701, 0.7493], ["O", "4e", 0.0647, 0.1776, 0.5969], ["O", "4e", 0.1582, 0.534, 0.3746], ["O", "4e", 0.2513, 0.681, 0.7509], ["O", "4e", 0.3456, 0.532, 0.1265], ["O", "4e", 0.4297, 0.1811, 0.8998]], "relaxed_in": "r²SCAN", "starting_structure": "a calculated one from the Materials Project"}, "ground_state": {"method": "r²SCAN", "program": "dft", "energy_above_hull_meV_per_atom": 0, "magnetic_order": "none"}, "notes_on_the_results": {"notes": ["Two bands meet at the conduction bottom.", "The remaining notes are on the crystal's structure and ground state.", "Learned potentials relaxed some other structures of this formula and put them higher, and DFT didn't calculate them, so one may still be lower."], "on_the_method": {"known_error": "We have no test on bands as narrow as its electrons' and holes', whose masses depend strongly on the functional, and whose real carriers often hop as small polarons."}}, "run_times": {"this_property": ["r²SCAN single point with band energies, 5 runs (32 atoms, 24 k-points): from 20 s (bands at 53 k-points) to 45 s (bands at 274 k-points) on 16 vCPUs (AMD EPYC), summing to 2.7 min.", "r²SCAN single point with band energies (32 atoms, 24 k-points, bands at 2 k-points): 16 s on 4 vCPUs (AMD EPYC).", "BoltzTraP2, band interpolation and Boltzmann transport (32 atoms, 18 bands, 541 irreducible k-points): 8 s on 4 vCPUs (Intel Xeon).", "Together these used 45 vCPU-minutes."]}}